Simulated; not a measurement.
{"formula": "Cr2VTe6", "space_group": "C2/m", "property": "magnetic ground state among collinear orders", "method": {"name": "r²SCAN+rVV10", "program": "dft", "known_error": "On metals of V to Ni other than oxides and halides in our tests, it told rightly whether a magnet has a net moment or is an antiferromagnet in 82 of 96, made strong magnets' net moments 14% too large on average, and gave moments to 13 of 22 that have no magnetic order. Its competing phases and elements may have used any of our builds. Put on one zero, their energies agreed within 0.13 meV per atom in nine of ten, but about one magnetic run in fifty ended in another state."}, "notes": ["The moments are spins alone, and a site's is that within a sphere whose radius is about 0.4 of its atom's shortest bond.", "A label such as Te1 counts that element's sites, in the structure's order.", "The values with spin–orbit coupling rest on a further run, with no atom moved and the spins started along c. All the others leave it out.", "Plain r²SCAN's moments in the antiferromagnetic metals that we tested were about right where the measured ones are large, but 1 to 2 μB too high where those are about 2 μB or less. Plain r²SCAN also gives moments, small or large, to many metals that have no magnetic order."], "caution": "Some of these results are doubtful; see the notes after them.", "values": {"magnetic_order": "antiferromagnetic", "kind_of_order_is_decided_in_this_method": false, "net_moment_μB_per_formula_unit": 0.0, "site_moments_μB": {"Cr": [2.99, -2.99], "V": [1.5, -1.5], "Te1": [0.15, -0.15], "Te2": [0.18, -0.18], "Te3": [0.14, -0.14]}, "with_spin_orbit": {"sizes_of_spin_moments_μB": {"Cr": 3.0, "V": 1.5, "Te": 0.16}}, "without_it_on_the_same_k_points": {"sizes_of_spin_moments_μB": {"Cr": 2.99, "V": 1.48, "Te": 0.16}}, "list_of_orders": [{"order": "the ground state's order (spins opposed in none of the Cr–V pairs at 3.76 Å, none of the Cr–Cr pairs at 3.89 Å and all at 6.22 Å)", "energy_meV_per_magnetic_atom": -2.1}, {"order": "parallel spins", "energy_meV_per_magnetic_atom": 0}, {"order": "spins opposed in all of the Cr–V pairs at 3.76 Å, none of the Cr–Cr pairs at 3.89 Å and all at 6.22 Å", "energy_meV_per_magnetic_atom": 32}, {"order": "Cr opposed to V (spins opposed in all of the Cr–V pairs at 3.76 Å, none of the Cr–Cr pairs at 3.89 Å and none at 6.22 Å)", "energy_meV_per_magnetic_atom": 49}]}, "structure": {"cell": {"a": 14.13, "b": 3.809, "c": 9.059, "beta": 106.22}, "sites": [["Cr", "4i", 0.3382, 0, 0.6757], ["V", "2a", 0, 0, 0], ["Te", "4i", 0.0233, 0, 0.3055], ["Te", "4i", 0.3025, 0, 0.3651], ["Te", "4i", 0.3596, 0, 0.9801]], "relaxed_in": "r²SCAN+rVV10", "starting_structure": "a calculated one from the Alexandria database"}, "ground_state": {"method": "r²SCAN+rVV10", "program": "dft", "energy_above_hull_meV_per_atom": 50}, "notes_on_the_results": {"notes": ["By their coarse meshes of k-points, the list's energies can be several meV off.", "The magnetic order is undecided, since the lowest states are too close to rank with confidence. One of them has a net moment of 6.4 μB per formula unit, and the values are for another. Spins are parallel out to 3.94 Å, and opposed in all of the Cr–Cr pairs at 6.26 Å and in all of the Cr–V pairs at 6.27 Å.", "This is the lowest state found from 15 collinear starts. The list's distances and energies, per Cr or V atom, are from rougher runs with fewer k-points, on the structure relaxed from parallel spins. With the two compared states relaxed and with the full k-points, this state lies 3.6 meV per Cr or V atom below parallel spins. The list leaves out further states, from +41 up."]}}